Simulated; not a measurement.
{"formula": "ScVRu", "space_group": "Cmcm", "property": "magnetic ground state among collinear orders", "method": {"name": "r²SCAN", "program": "dft", "known_error": "On metals of V to Ni other than oxides and halides in our tests, it told rightly whether a magnet has a net moment or is an antiferromagnet in 82 of 96, made strong magnets' net moments 14% too large on average, and gave moments to 13 of 22 that have no magnetic order. Its competing phases and elements may have used any of our builds. Put on one zero, their energies agreed within 0.13 meV per atom in nine of ten, but about one magnetic run in fifty ended in another state."}, "notes": ["The moments are spins alone, and a site's is that within a sphere whose radius is about 0.4 of its atom's shortest bond.", "Plain r²SCAN's moments in the antiferromagnetic metals that we tested were about right where the measured ones are large, but 1 to 2 μB too high where those are about 2 μB or less. Plain r²SCAN also gives moments, small or large, to many metals that have no magnetic order."], "caution": "Some of these results are doubtful; see the notes after them.", "structure": {"cell": {"a": 3.133, "b": 13.71, "c": 4.417}, "sites": [["Sc", "4c", 0, 0.0812, 0.25], ["V", "4c", 0, 0.7628, 0.25], ["Ru", "4c", 0, 0.4056, 0.25]], "relaxed_in": "r²SCAN", "starting_structure": "a calculated one from the Alexandria database"}, "values": {"magnetic_order": "antiferromagnetic", "kind_of_order_is_decided_in_this_method": true, "net_moment_μB_per_formula_unit": 0.0, "site_moments_μB": {"Sc": [0.04, -0.04], "V": [0.93, -0.93], "Ru": [0.07, -0.07]}, "list_of_orders": [{"order": "parallel spins (0.6 μB on V)", "energy_meV_per_magnetic_atom": 0}, {"order": "spins opposed in none of the V–V pairs at 2.73 Å, none at 6.82 Å and all at 6.84 Å (0.6 μB on V)", "energy_meV_per_magnetic_atom": 0.2}, {"order": "spins opposed in half of the V–V pairs at 2.73 Å, half at 6.82 Å and all at 6.84 Å", "energy_meV_per_magnetic_atom": 1.3}, {"order": "the ground state's order (spins opposed in half of the V–V pairs at 2.73 Å, half at 6.82 Å and none at 6.84 Å)", "energy_meV_per_magnetic_atom": 1.4}, {"order": "spins opposed in all of the V–V pairs at 2.73 Å, all at 6.82 Å and all at 6.84 Å", "energy_meV_per_magnetic_atom": 4.7}]}, "ground_state": {"method": "r²SCAN", "program": "dft", "energy_above_hull_meV_per_atom": 89}, "notes_on_the_results": {"notes": ["By their coarse meshes of k-points, the list's energies can be several meV off.", "Spins are opposed in half of the V–V pairs at 2.73 Å and in all at 3.13 Å. The spins form (110) layers 1.4 to 1.6 Å apart, two up and two down.", "This is the lowest state found from 12 collinear starts. The list's distances and energies, per V, are from rougher runs with fewer k-points, on the structure relaxed from parallel spins. With the two compared states relaxed and with the full k-points, this state lies 5.0 meV per V below parallel spins. The list leaves out further states, from +3.2 up.", "In its magnetic order, a distortion strains the crystal by up to 0.6% and shifts atoms by up to 0.02 Å, which is averaged out in the structure that is given."]}}